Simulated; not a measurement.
{"formula": "Ag6TaF12", "space_group": "R-3", "property": "relaxed structure and formation energy", "method": {"name": "r²SCAN", "program": "dft", "known_error": "On oxides and halides in our tests, it missed measured formation enthalpies by 0.07 eV per atom and volumes by 1% on average. Its competing phases and elements may have used any of our builds. Put on one zero, their energies agreed within 0.13 meV per atom in nine of ten, but about one magnetic run in fifty ended in another state."}, "notes": ["A learned potential took the relaxation's first steps, and DFT finished it. No distortion of lower symmetry was looked for, except any that an order of spins or orbitals brings, so the crystal may be unstable against one.", "The values with spin–orbit coupling rest on a further run, with no atom moved and the spins started along c. All the others leave it out.", "The hull is built from a list of measured and predicted phases of these elements, in the same method. Most of those were relaxed by a learned potential and then loosely by DFT, which in a few left the potential's cell as it was.", "In our tests the cohesive energies of 22 transition metals missed by 0.4 eV per atom on average, and a compound carries its elements' errors in proportion.", "The states at the Fermi level are averaged over about 0.1 eV.", "A label such as F1 counts that element's sites, in the structure's order.", "The formation energy is relative to fcc Ag, bcc Ta and F₂ molecules.", "Our list of phases has no other structure of this formula, so none was compared.", "Without a U, r²SCAN can turn an insulating oxide or halide with moments into a metal.", "r²SCAN can give a metal moments that are too large, or that the real one lacks, and can choose the wrong order."], "caution": "Some of these results are doubtful; see the notes after them.", "structure": {"cell": {"a": 10.246, "c": 9.966}, "sites": [["Ag", "18f", 0.0296, 0.2393, 0.6376], ["Ta", "3a", 0, 0, 0], ["F", "18f", 0.0145, 0.2306, 0.3935], ["F", "18f", 0.0586, 0.1733, 0.8902]], "relaxed_in": "r²SCAN", "before_relaxation": {"source": "a calculated one from the Alexandria database", "space_group": "R-3", "cell": {"a": 10.469, "c": 10.278}, "sites": [["Ag", "18f", 0.0267, 0.2381, 0.6365], ["Ta", "3a", 0, 0, 0], ["F", "18f", 0.012, 0.2285, 0.392], ["F", "18f", 0.0447, 0.168, 0.892]]}}, "values": {"formation_energy_eV_per_atom": -1.91, "energy_above_hull_meV_per_atom": 52, "cohesive_energy_eV_per_atom": 3.79, "band_gap_eV": 0.0, "states_at_fermi_level_per_eV_per_atom": 0.35, "unenhanced_sommerfeld_coefficient_mJ_per_K2_per_mol_of_atoms": 0.83, "density_g_per_cm3": 5.81, "volume_Å3_per_atom": 15.9, "magnetic_order": "ferromagnetic", "kind_of_order_is_decided_in_this_method": false, "net_moment_μB_per_formula_unit": 1.0, "formation_energy_with_spin_orbit_eV_per_atom": -1.908, "band_gap_with_spin_orbit_eV": 0.0, "states_at_fermi_level_with_spin_orbit_per_eV_per_atom": 0.34, "dimensions_of_bonding": 3, "is_polar": false, "nearest_neighbours_Å": {"Ta–F": 1.91, "Ag–F": 2.21}, "neighbours": {"Ag": "7 F at 2.21 to 2.91 Å", "Ta": "6 F at 1.91 Å [TaF₆ octahedron]", "F1": "4 Ag (1 at 2.21, 1 at 2.22 and 2 at 2.44 Å)", "F2": "1 Ta at 1.91 Å and 3 Ag (1 at 2.66, 1 at 2.90 and 1 at 2.91 Å)"}, "shortest_distances_of_other_pairs_Å": {"Ag–Ag": 3.57, "Ag–Ta": 3.91}, "lowest_mixture_of_other_formulas": [{"formula": "Ag3TaF8", "space_group": "C2/c", "share_of_atoms": 0.632, "formation_energy_eV_per_atom": -2.383, "structure_is_by_analogy": true}, {"formula": "Ag3F4", "space_group": "I-42d", "share_of_atoms": 0.368, "formation_energy_eV_per_atom": -1.241, "structure_is_by_analogy": true}], "energy_above_that_mixture_meV_per_atom": 52}, "notes_on_the_results": {"notes": ["Through its 7 F, Ag shares edges with 8 Ag and 1 Ta, and corners with 2 Ag and 1 Ta. Through its 6 F, Ta shares edges with 6 Ag, and corners with 6 Ag.", "The relaxed crystal is itself among the listed phases, one from Alexandria.", "The magnetic order is undecided, since a rougher run with opposed spins, which are slight within the atomic spheres, ended near or below parallel spins and wasn't followed up.", "Any gap is under 0.05 eV. Its Fermi level lies about 0.2 eV below a gap of about 1.5 eV, with 1 hole between them for every 19 atoms."]}, "run_times": {"relaxation_and_ground_state": ["The learned potential PET-MAD, first guess at the structure, which DFT may not use (19 atoms): 15 s on 4 vCPUs (AMD EPYC).", "r²SCAN single point, 2 runs (19 atoms): 13 s (100 k-points, light settings) and 20 s (54 k-points, spin-polarised) on 4 vCPUs (AMD EPYC).", "r²SCAN single point, 7 runs (spin-polarised, light settings): from 9 s to 41 s (both of those: 19 atoms, 100 k-points) on 16 vCPUs (AMD EPYC), summing to 2.1 min.", "r²SCAN relaxation, 3 runs (19 atoms): from 24 s (320 k-points, spin-polarised, 2 steps) to 42 s (162 k-points, spin-polarised, 8 steps) on 16 vCPUs (AMD EPYC), summing to 91 s.", "r²SCAN single point with band energies, 2 runs (19 atoms, 320 k-points, spin-polarised): 20 s (bands at 3 k-points) and 44 s (bands at 138 k-points) on 16 vCPUs (AMD EPYC).", "r²SCAN single point with density of states (19 atoms, 81 k-points, 648-point k-mesh for the density of states, spin-polarised): 21 s on 16 vCPUs (AMD EPYC).", "r²SCAN+SOC single point with density of states (19 atoms, 81 k-points, 648-point k-mesh for the density of states): 5.4 min on 16 vCPUs (AMD EPYC).", "Together these used 2.8 vCPU-hours."]}}